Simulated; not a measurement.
{"material": "amorphous Si₈₁Zr₁₉ oxide", "family": "silicate glasses and oxynitrides", "design": {"base": "Si", "second": "Zr", "second_percent": 19, "third": null, "third_percent": 0, "fourth": null, "fourth_percent": 0, "nitrogen": 0}, "nominal_atomic_percent": {"O": 66.67, "Si": 27.0, "Zr": 6.33}, "method": "One cell of this glass, which learned potentials quenched from the melt and DFT then relaxed. One cell's values scatter about the glass's. Springs kept the hot anions from pairing. So fast a quench leaves more disorder than a real glass has, and the composition may really crystallise or unmix. VASP then calculated the cells in r²SCAN+rVV10 at one k-point, without spin. A cell counts as relaxed if no force is over 0.15 eV/Å. A learned potential proposes how the ions follow a strain or a field, and directions in which it slides are pinned. That can leave one cell's modulus a fifth too high. The moduli are Voigt's averages, an upper bound. Neighbours are counted within 1.32 times the cation's usual distance to its three nearest anions, and their means are over the cations. The mean bond length averages each kind of bond's median. The formation energy is from the elements' crystals and molecules, whose runs had their own cutoff and k-meshes, with no correction. The electrons' responses are plain r²SCAN's. The spectrum is of independent electrons on a finer mesh, with the empty bands raised by HSE06's shift. Tauc's line is fitted where α is 30,000 to 200,000 per cm, and no gap is given where it ends well below the cells' lowest transitions. The index is at 633 nm, from ε∞ in a finite field, with that spectrum's dispersion.", "check_against_measurements": {"summary": "Against measurements on dense films and bulk glasses of oxides and oxynitrides, this method's mean error, and its root-mean-square error in a change, were: density 1% low and 5% (45 cases); Young's modulus 18% low and 21% (29 cases); index 1% high and 3% (34 cases); dielectric constant κ 3% low and 37% (76 cases); Tauc gap 13% low and 23% (31 cases, and 1 with no value). Over amorphous materials of all sorts, they were 1% high and 2% for 50 bond lengths, and 1% high and 13% for 53 coordination numbers. No formation energy or thermal conductivity was compared.", "properties": {"density": {"bar": "met", "least_change_taken_as_resolved": "12%"}, "Young's modulus": {"bar": "missed, with an error in a change of 21% (23% among films), against a bar of 11% and 64% for predicting no change", "least_change_taken_as_resolved": "26%"}, "refractive index": {"bar": "missed, with an error in a change of 4.1% among films, against a bar of 3.5% and 19% for predicting no change", "least_change_taken_as_resolved": "7%"}, "dielectric constant κ": {"bar": "missed, with an error in a change of 37% (45% among films), against a bar of 15% and 90% for predicting no change", "least_change_taken_as_resolved": "57%"}, "Tauc gap": {"bar": "missed, with an error in a change of 23%, against a bar of 9% and 39% for predicting no change", "least_change_taken_as_resolved": "26%"}, "mean bond length": {"bar": "missed, with an error in a change of 2.7% among films, against a bar of 2% and 22% for predicting no change", "least_change_taken_as_resolved": "4%"}, "mean coordination number": {"bar": "missed, with an error in a change of 13% (15% among films), against a bar of 10% and 69% for predicting no change", "least_change_taken_as_resolved": "17%"}}}, "atoms_in_the_cell": {"O": 66, "Si": 27, "Zr": 6}, "density_g_per_cm3": 2.735, "youngs_modulus_gpa": 63.828, "mean_coordination": 4.152, "mean_bond_length_angstrom": 1.702, "formation_energy_ev_per_atom": -3.038, "static_dielectric_constant": 5.382, "refractive_index": 1.583, "tauc_gap_ev": 6.183, "bulk_modulus_gpa": 43.064, "shear_modulus_gpa": 25.471, "electronic_dielectric_constant": 2.468, "hse06_gap_between_levels_at_gamma_ev": 5.156, "failures": [], "structure_from_the_learned_potential": {"cubic_cell_side_angstrom": 11.292, "positions_angstrom": {"O": [[4.899, 4.596, 11.135], [4.977, 4.417, 2.528], [9.611, 0.582, 10.272], [0.089, 8.758, 10.706], [5.64, 6.713, 4.111], [2.657, 10.949, 4.965], [8.062, 0.969, 1.107], [4.991, 1.756, 3.724], [4.805, 11.03, 1.983], [11.123, 2.581, 8.318], [6.37, 9.22, 4.262], [1.297, 10.12, 2.885], [5.049, 2.22, 9.228], [5.227, 9.642, 11.052], [6.232, 4.488, 5.381], [8.745, 7.272, 7.979], [3.764, 8.612, 4.221], [2.618, 2.14, 7.912], [8.72, 9.407, 5.572], [0.565, 11.048, 9.043], [1.706, 3.772, 9.664], [0.472, 1.044, 4.088], [7.72, 6.518, 5.767], [1.736, 6.642, 10.439], [4.624, 9.527, 6.411], [11.12, 7.623, 1.824], [7.158, 9.917, 1.542], [2.686, 1.103, 2.751], [7.521, 2.437, 10.28], [9.761, 5.465, 2.778], [7.47, 8.557, 10.363], [0.027, 8.92, 5.191], [0.107, 7.599, 8.478], [1.296, 4.159, 7.007], [9.258, 4.697, 7.177], [10.1, 6.988, 5.935], [5.288, 6.752, 6.667], [9.512, 7.066, 10.312], [6.302, 4.46, 8.957], [7.02, 6.059, 10.871], [6.811, 10.971, 6.142], [4.865, 6.685, 9.423], [9.628, 0.559, 7.646], [7.405, 2.433, 7.699], [3.208, 0.207, 9.515], [9.844, 2.656, 2.73], [8.456, 7.271, 1.334], [9.771, 10.381, 1.766], [9.258, 7.913, 3.605], [9.64, 9.565, 8.874], [2.67, 6.299, 7.363], [3.409, 4.33, 5.431], [4.695, 0.599, 7.368], [0.401, 3.754, 3.667], [9.959, 2.409, 5.375], [2.754, 4.309, 1.211], [4.453, 2.258, 1.156], [8.031, 11.164, 3.665], [5.873, 9.643, 8.467], [1.412, 6.101, 5.232], [5.144, 8.382, 2.072], [11.122, 4.291, 0.949], [2.405, 8.777, 6.54], [7.124, 11.203, 10.094], [2.31, 9.017, 9.347], [1.637, 10.632, 0.181]], "Si": [[3.864, 1.342, 8.557], [10.836, 2.369, 4.046], [10.213, 11.119, 8.927], [10.596, 4.11, 2.457], [3.29, 9.558, 5.434], [8.122, 1.013, 10.776], [6.465, 9.755, 10.008], [6.214, 6.093, 5.505], [4.308, 3.889, 1.157], [5.247, 8.213, 3.674], [1.33, 3.103, 8.242], [9.718, 7.029, 2.328], [4.256, 1.196, 2.379], [9.788, 7.975, 8.992], [5.746, 5.476, 10.083], [1.892, 10.621, 9.902], [8.302, 10.959, 2.055], [9.814, 8.379, 5.013], [1.748, 0.142, 3.659], [2.274, 5.129, 6.198], [7.499, 10.211, 4.872], [6.564, 2.847, 8.992], [8.909, 6.176, 6.796], [5.563, 9.769, 1.344], [5.606, 10.608, 7.134], [1.127, 7.966, 9.827], [8.088, 7.227, 11.072]], "Zr": [[1.412, 4.838, 11.229], [9.41, 2.55, 7.238], [0.842, 7.538, 6.398], [0.218, 9.576, 1.315], [4.099, 7.621, 7.875], [4.857, 3.641, 4.302]]}}, "structure_relaxed_by_dft": {"cubic_cell_side_angstrom": 11.276, "positions_angstrom": {"O": [[4.882, 4.598, 11.137], [4.964, 4.378, 2.556], [9.611, 0.605, 10.256], [0.077, 8.732, 10.679], [5.635, 6.69, 4.096], [2.654, 10.943, 4.964], [8.057, 0.974, 1.107], [5.009, 1.7, 3.702], [4.764, 10.986, 1.955], [11.096, 2.588, 8.332], [6.353, 9.205, 4.246], [1.287, 10.103, 2.897], [5.04, 2.217, 9.241], [5.228, 9.617, 11.007], [6.244, 4.468, 5.392], [8.748, 7.287, 7.955], [3.757, 8.593, 4.218], [2.608, 2.147, 7.919], [8.692, 9.392, 5.574], [0.573, 11.039, 9.025], [1.701, 3.79, 9.665], [0.466, 1.05, 4.098], [7.71, 6.518, 5.753], [1.755, 6.633, 10.424], [4.614, 9.53, 6.407], [11.129, 7.572, 1.803], [7.138, 9.902, 1.523], [2.672, 1.107, 2.743], [7.519, 2.461, 10.277], [9.725, 5.463, 2.799], [7.485, 8.551, 10.331], [0.036, 8.93, 5.21], [0.119, 7.582, 8.463], [1.286, 4.16, 7.0], [9.244, 4.7, 7.182], [10.092, 6.976, 5.908], [5.281, 6.746, 6.651], [9.503, 7.027, 10.284], [6.273, 4.465, 8.945], [7.006, 6.055, 10.859], [6.789, 10.99, 6.1], [4.848, 6.694, 9.42], [9.61, 0.56, 7.626], [7.375, 2.42, 7.696], [3.209, 0.204, 9.508], [9.81, 2.647, 2.736], [8.455, 7.278, 1.326], [9.758, 10.345, 1.742], [9.277, 7.94, 3.586], [9.636, 9.563, 8.873], [2.674, 6.283, 7.352], [3.427, 4.303, 5.441], [4.684, 0.613, 7.36], [0.384, 3.757, 3.671], [9.931, 2.416, 5.378], [2.735, 4.284, 1.233], [4.442, 2.242, 1.137], [8.031, 11.143, 3.649], [5.898, 9.649, 8.435], [1.434, 6.086, 5.201], [5.131, 8.351, 2.054], [11.073, 4.29, 0.952], [2.407, 8.752, 6.532], [7.126, 11.204, 10.077], [2.311, 9.005, 9.326], [1.638, 10.598, 0.187]], "Si": [[3.857, 1.347, 8.558], [10.81, 2.369, 4.05], [10.206, 11.114, 8.913], [10.555, 4.107, 2.466], [3.282, 9.547, 5.426], [8.121, 1.031, 10.762], [6.478, 9.75, 9.978], [6.206, 6.076, 5.493], [4.296, 3.873, 1.17], [5.236, 8.189, 3.659], [1.32, 3.113, 8.244], [9.71, 7.019, 2.324], [4.243, 1.176, 2.359], [9.786, 7.972, 8.988], [5.722, 5.479, 10.078], [1.895, 10.601, 9.887], [8.289, 10.934, 2.039], [9.807, 8.387, 5.01], [1.739, 0.149, 3.662], [2.284, 5.114, 6.188], [7.482, 10.196, 4.854], [6.546, 2.854, 8.995], [8.9, 6.179, 6.782], [5.543, 9.737, 1.321], [5.605, 10.614, 7.112], [1.132, 7.948, 9.808], [8.082, 7.214, 11.051]], "Zr": [[1.397, 4.842, 11.242], [9.386, 2.555, 7.242], [0.843, 7.512, 6.377], [0.232, 9.54, 1.318], [4.095, 7.627, 7.859], [4.884, 3.578, 4.322]]}}, "run_times": ["melt and quench on the learned potential PET-MAD-S 1.6, 6 runs (99 to 102 atoms): 9,309 to 10,165 s each on 4 vCPUs (AMD EPYC).", "r²SCAN+rVV10 relaxation in VASP, 6 runs (99 to 102 atoms): 240 to 443 s each on 16 vCPUs (AMD EPYC, Intel Xeon).", "r²SCAN response to a field in VASP, 4 runs (99 to 102 atoms): 1,041 to 1,680 s each on 16 vCPUs (AMD EPYC, Intel Xeon).", "r²SCAN response to a field in VASP (again, by damped steps, as the Born charges had missed their sum rule), 4 runs (99 to 102 atoms): 1,041 to 1,301 s each on 16 vCPUs (Intel Xeon).", "r²SCAN+rVV10 force constants in VASP, 4 runs (99 to 102 atoms): 259 to 589 s each on 16 vCPUs (AMD EPYC, Intel Xeon).", "r²SCAN+rVV10 elastic constants in VASP, 6 runs (99 to 102 atoms): 603 to 950 s each on 16 vCPUs (Intel Xeon).", "HSE06 levels in VASP, 4 runs (99 to 102 atoms): 132 to 212 s each on 16 vCPUs (AMD EPYC, Intel Xeon).", "r²SCAN optical spectrum in VASP, 4 runs (99 to 102 atoms): 430 to 638 s each on 16 vCPUs (Intel Xeon)."]}